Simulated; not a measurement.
{"formula": "HfCoIr", "space_group": "Imma", "property": "Mössbauer parameters", "of": {"nucleus": "193Ir"}, "method": {"name": "r²SCAN", "program": "dft", "known_error": "These runs use the DFT code's usual PAW data, as the ground state did."}, "notes": ["The hyperfine field rests on the calculated magnetic order, leaves out its orbital and dipolar parts, which can be as large, and isn't given as a value. It has hardly been tested at this nucleus, and may be several times off.", "Spin–orbit coupling is left out, which can move the gradients at and beside Hf and Ir. In our tests it moved some heavy elements' by next to nothing, and Bi's in Bi₂Se₃ by over half.", "The gradients are those of the magnetic state, whose order, uneven filling of the orbitals or slight distortion can give a site a gradient or an asymmetry that the structure's symmetry forbids.", "The remaining notes are on the crystal's structure and ground state.", "r²SCAN puts the magnetic metals Cr, Fe and Co too low in energy beside many of their compounds, so one that has been made can seem unstable, most of all where that element is among its competing phases.", "r²SCAN can give a metal moments that are too large, or that the real one lacks, and can choose the wrong order."], "values": {"sites": {"Ir": {"isomer_shift_mm_per_s": 1.32, "quadrupole_splitting_mm_per_s": -3.51, "Vzz_1e21_V_per_m2": -22.7, "asymmetry": 0.11, "Vzz_axis": "at 45° to its shortest bond (to Co)", "contact_hyperfine_field_T": null}}}, "structure": {"cell": {"a": 4.863, "b": 5.328, "c": 7.065}, "sites": [["Hf", "4e", 0, 0.25, 0.6181], ["Co", "4c", 0.25, 0.25, 0.25], ["Ir", "4a", 0, 0, 0]], "relaxed_in": "r²SCAN", "starting_structure": "a calculated one from the Alexandria database"}, "ground_state": {"method": "r²SCAN", "program": "dft", "energy_above_hull_meV_per_atom": 89, "magnetic_order": "ferromagnetic"}, "notes_on_the_results": {"notes": ["The parameters are for atoms at rest. Velocities are for the γ ray of 73 keV. The splitting has the sign of eQVzz, for the ground level's tabulated quadrupole moment Q of +751 mb (Stone, IAEA, INDC(NDS)-0833, 2021).", "At Ir the calculation gives a contact hyperfine field of −25.1 T, counted as positive along the crystal's net spin moment.", "By Löwdin's projections in the DFT code, Ir's d orbitals hold 7.97 electrons, and dxy + dx²−y² − (dxz + dyz)/2 − dz² is +0.06, with z along the axis of Vzz. These counts move charge from anions to cations, so they compare only between sites with like neighbours, and to about 0.03 electron. A positive imbalance makes Vzz more positive, but uneven p orbitals, which aren't counted, often outweigh it.", "The isomer shift is against Ir metal, from the density at the nucleus by a straight line that is fitted to the measured shifts of 7 sites. So few sites make the known error itself unsure, and five of them are complex ions, which we calculated in salts of our own choice."]}, "run_times": {"this_property": ["r²SCAN single point with electric field gradients (6 atoms, 4,320 k-points, spin-polarised): 87 s on 16 vCPUs (Intel Xeon).", "r²SCAN single point with electric field gradients on a coarser k-mesh as a check (6 atoms, 2,025 k-points, spin-polarised): 81 s on 16 vCPUs (Intel Xeon).", "r²SCAN single point (6 atoms, 1,024 k-points, spin-polarised): 3.1 min on 4 vCPUs (Intel Xeon).", "Together these used 57 vCPU-minutes."]}}